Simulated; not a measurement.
{"formula": "Sb2Se3", "space_group": "Pnma", "property": "relaxed structure and ground state", "method": {"name": "r²SCAN", "program": "VASP 6.6.1", "in_general": "The crystal is relaxed with density functional theory in VASP, a plane-wave PAW code, using r²SCAN, a meta-GGA functional, with spin. DFT starts from a learned potential's guess (PET-MAD or PET-OMat) where that lies near the starting structure, and from the starting structure too where the guess goes far. A few collinear magnetic orders are tried wherever a moment survives, and the relaxation keeps the starting symmetry unless such an order lowers it. All this is at 0 K, for perfectly ordered crystals, without zero-point energy, spin–orbit coupling, a Hubbard U or long-range dispersion forces. VASP gives the energies, forces and stresses, and our own optimiser moves the atoms and the cell, with the stress corrected for the finite cutoff."}, "values": {"volume_Å3_per_atom": 29.3, "density_g_per_cm3": 5.45, "formation_energy_eV_per_atom": -0.287, "cohesive_energy_eV_per_atom": 2.82, "band_gap_eV": 1.15, "least_direct_gap_eV": 1.2, "magnetic_order": "none"}, "structure": {"cell": {"a": 12.448, "b": 4.001, "c": 11.766}, "sites": [["Sb", "4c", 0.0372, 0.25, 0.1708], ["Sb", "4c", 0.3606, 0.25, 0.9634], ["Se", "4c", 0.0503, 0.25, 0.6268], ["Se", "4c", 0.2052, 0.25, 0.3098], ["Se", "4c", 0.3719, 0.25, 0.5541]], "relaxed_in": "r²SCAN", "starting_structure": "a measured one from the Crystallography Open Database", "before_relaxation": {"space_group": "Pnma", "cell": {"a": 11.68, "b": 3.98, "c": 11.58}, "sites": [["Sb", "4c", 0.0305, 0.25, 0.172], ["Sb", "4c", 0.3522, 0.25, 0.9603], ["Se", "4c", 0.0534, 0.25, 0.6268], ["Se", "4c", 0.2132, 0.25, 0.3065], ["Se", "4c", 0.3698, 0.25, 0.5566]]}}, "measured": ["Measured at an unlisted temperature: a = 11.680 Å, b = 3.980 Å and c = 11.580 Å (Zeitschrift für anorganische und allgemeine Chemie 263, 280, 1953; COD 1537807). The relaxed volume is 8.9% larger. In the measured cell, the relaxed fractional coordinates put every atom within 0.11 Å of its measured place."], "notes_on_the_results": {"notes": ["Relaxed Sb₂Se₃: space group Pnma, 20 atoms in the primitive cell, 29.30 Å³ per atom, 5.45 g/cm³", "Neighbours: Sb1 has 6 Se (3 at 2.65 to 2.68 and 3 at 3.30 to 3.35 Å) [SbSe₃ trigonal pyramid]. Sb2 has 5 Se (1 at 2.59, 2 at 2.82 and 2 at 2.99 Å) [SbSe₅ square pyramid]. Se1 has 5 Sb (1 at 2.59, 2 at 2.99 and 2 at 3.30 Å). Se2 has 3 Sb (1 at 2.65 and 2 at 2.82 Å). Se3 has 3 Sb (2 at 2.68 and 1 at 3.35 Å, the nearest two 97° apart).", "The strongest bonds, judged by their lengths, form chains, and the shortest contact between those is Sb–Se at 3.35 Å.", "Formation energy: −0.287 eV per atom, from rhombohedral Sb (space group R-3m) and trigonal Se (space group P3_121).", "Cohesive energy: 2.82 eV per atom, from free atoms. The elements' own are Sb 2.53, Se 2.53. These all leave out spin–orbit coupling, which usually lowers a free atom's energy more than a bound one's, and so would probably lower the crystal's cohesive energy by up to about 0.07 eV per atom.", "Magnetism: no moments survive from a start with parallel spins.", "Band gap (r²SCAN): 1.15 eV, indirect, from a point near k = (0.5, 0.05, 0) to a point near k = (0, 0, 0.36). The least direct gap is 1.20 eV, at a point near k = (0, 0, 0.25). Here k is in the reciprocal axes of the conventional cell."]}, "run_times": {"this_calculation": ["VASP, r²SCAN single point (20 atoms, 12 k-points, spin-polarised, light settings): 13 min on 4 vCPUs (AMD EPYC).", "The learned potential PET-OMat, finite-difference Hessian to precondition DFT's relaxation, 2 runs (20 atoms): 10 s each on 4 vCPUs (AMD EPYC).", "VASP, r²SCAN relaxation, 2 runs (20 atoms): 9.2 min (12 k-points, 4 steps) and 13 min (40 k-points, 3 steps) on 16 vCPUs (AMD EPYC).", "VASP, r²SCAN single point with band energies (20 atoms, 20 k-points, bands at 119 k-points): 30 min on 16 vCPUs (AMD EPYC).", "Together these used 15 vCPU-hours."]}}